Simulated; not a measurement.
{"formula": "KCuBr2", "space_group": "Cmcm", "property": "effective masses", "method": {"name": "r²SCAN+rVV10 without spin–orbit coupling or phonons, as the bare bands' conductivity masses, averaged over each edge's carriers at 300 K", "program": "The DFT code and BoltzTraP2 26.3.1"}, "notes": ["A carrier's mass is the harmonic mean over directions.", "The distance to the next band is the least at one k-point, among the states within 0.1 eV of the edge.", "Coordinates of k are in the reciprocal axes of the conventional cell.", "The remaining notes are on the crystal's structure and ground state.", "r²SCAN binds monovalent Cu in halides too weakly against divalent Cu and the metal, by 0.3 to 0.5 eV for each Cu atom in our tests against measurement. So it makes the real CuCl, CuBr and CuI unstable, and halides with less Cu too stable.", "r²SCAN+rVV10 puts Cu's and Ag's filled d levels too high, so such a compound's gap is typically 1 to 2 eV too narrow, and can close."], "caution": "Some of these results are doubtful; see the notes after them.", "values": {"electron_mass_mₑ": 0.33, "electron_masses_by_direction_mₑ": {"along a": 0.26, "along c": 0.36, "along b": 0.39}, "electron_density_of_states_mass_mₑ": 0.33, "effective_density_of_conduction_states_at_300_K_per_cm3": 4.7e+18, "conduction_bottom_at": "Γ", "distance_to_the_next_conduction_band_eV": 1.75, "hole_mass_mₑ": 2.4, "hole_masses_by_direction_mₑ": {"along c": 1.1, "along a": 4.5, "along b": 11}, "hole_density_of_states_mass_mₑ": 3.2, "effective_density_of_valence_states_at_300_K_per_cm3": 1.5e+20, "valence_top_at": "zone-boundary point k = (0, 1, 0)", "distance_to_the_next_valence_band_eV": 0.03}, "structure": {"cell": {"a": 4.176, "b": 14.241, "c": 7.374}, "sites": [["K", "4c", 0, 0.3795, 0.25], ["Cu", "4c", 0, 0.1177, 0.25], ["Br", "4a", 0, 0, 0], ["Br", "4c", 0, 0.7033, 0.25]], "relaxed_in": "r²SCAN+rVV10", "starting_structure": "a calculated one, made by putting other elements into a structure from the Materials Project or the Crystallography Open Database and relaxing it with the learned potential PET-OMat"}, "ground_state": {"method": "r²SCAN+rVV10", "program": "dft", "energy_above_hull_meV_per_atom": 30, "magnetic_order": "none"}, "notes_on_the_results": {"notes": ["The gap of these bands, 1.85 eV, is well under HSE06's with spin–orbit coupling, 3.11, so a light band's mass is probably too light."], "on_the_method": {"known_error": "These bands' gap is far from HSE06's, which our tests don't cover, and a light band's mass can then be off by a factor of two or more."}}, "run_times": {"this_property": ["r²SCAN+rVV10 single point with band energies, 2 runs (8 atoms, 48 k-points): 16 s (bands at 73 k-points) and 20 s (bands at 56 k-points) on 4 vCPUs (Intel Xeon).", "r²SCAN+rVV10 single point with band energies, 4 runs (8 atoms, 48 k-points): from 7 s to 13 s (both of those: bands at 320 k-points) on 16 vCPUs, summing to 38 s.", "BoltzTraP2, band interpolation and Boltzmann transport (8 atoms, 5 bands, 527 irreducible k-points): 16 s on 4 vCPUs (AMD EPYC).", "Together these used 14 vCPU-minutes."]}}